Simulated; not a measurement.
{"formula": "TeSe2", "space_group": "C2/m", "property": "band gap under pressure", "method": {"name": "r²SCAN+rVV10, from cells of slightly less and more volume with the shape and atoms relaxed, at 0 K", "program": "dft", "known_error": "In our tests of r²SCAN on nine mostly stiff crystals without moments, the gap's dE/d ln V was on average 1.0 eV from the measured one and its dE/dP 7 meV per GPa, though a soft crystal's error per GPa can be many times that."}, "notes": ["Its molecules, chains or layers are only weakly bound to one another, so the modulus, and any slope per GPa, is rough.", "The slopes leave out spin–orbit coupling, which can change them.", "The remaining notes are on the crystal's structure and ground state.", "Without spin–orbit coupling, a narrow gap in r²SCAN+rVV10 of a compound of Sb, Te, Hg or Tl can be too wide as well as too narrow."], "values": {"gap_slope_with_pressure_meV_per_GPa": -128, "gap_slope_with_log_volume_eV": 2.48, "least_direct_gap_slope_with_log_volume_eV": 1.4, "hydrostatic_bulk_modulus_GPa": 19.3}, "structure": {"cell": {"a": 10.18, "b": 3.925, "c": 5.105, "beta": 109.18}, "sites": [["Te", "2a", 0, 0, 0], ["Se", "4i", 0.4044, 0, 0.5841]], "relaxed_in": "r²SCAN+rVV10", "starting_structure": "a calculated one from the Alexandria database"}, "ground_state": {"method": "r²SCAN+rVV10", "program": "dft", "energy_above_hull_meV_per_atom": 58, "band_gap_eV": 0.82, "band_gap_with_spin_orbit_eV": 0.81, "magnetic_order": "none"}, "notes_on_the_results": {"notes": ["With 2% less and more volume (steps of 0.02 in ln V), and the shape and atoms relaxed, the pressure changes by +0.42 and −0.35 GPa, which is a bulk modulus of 19.3 GPa. Each 1% of volume changes a by 0.64%, b by 0.11% and c by 0.24%, and the angles too.", "The r²SCAN+rVV10 gap changes by −51 meV when squeezed and by +49 meV when stretched, so dE/d ln V is 2.48 eV and dE/dP is −128.4 meV per GPa.", "The least direct gap changes by −26 meV when squeezed and by +30 meV when stretched, so its dE/d ln V is 1.40 eV and its dE/dP is −72.3 meV per GPa.", "The remaining notes are on the crystal's structure and ground state.", "The crystal lies 58 meV per atom above another structure of this formula, one from the Materials Project in space group C2, whose strongest bonds, judged by their lengths, form chains."]}, "run_times": {"this_property": ["r²SCAN+rVV10 relaxation in a fixed cell, 9 runs (3 atoms, 420 k-points): from 5 s (3 steps) to 9 s (4 steps) on 16 vCPUs (AMD EPYC), summing to 63 s.", "r²SCAN+rVV10 single point with band energies, 3 runs (3 atoms, 240 k-points, bands at 109 k-points): 6 to 7 s each on 4 vCPUs (AMD EPYC), summing to 20 s.", "Together these used 18 vCPU-minutes."]}}